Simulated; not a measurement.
{"formula": "Ba3Zn3Ga2", "space_group": "Cmcm", "property": "Bader charges", "method": {"name": "r²SCAN, with Bader's analysis of the density", "program": "our DFT code", "known_error": "In our tests on over 100 crystals, our DFT code's and VASP's mean charges of an element differed by 0.01 e in the median, and by about 0.3 e at most, in perchlorates, where our DFT code's match a calculation with all the electrons."}, "notes": ["Sites are numbered by element in the order of the structure's list, and are given only where an element's atoms differ by 0.05 e or more.", "A Bader charge is not an oxidation state: in a salt it's usually smaller, and in an alloy it also counts how the atoms share the space.", "Our own script averages the atoms' charges, and gives any maximum of the density on a bond between two like atoms of a non-metal or metalloid to those atoms.", "Electrons between the atoms, as in an electride, count as an atom's unless the density has a maximum there."], "structure": {"cell": {"a": 4.455, "b": 12.671, "c": 16.476}, "sites": [["Ba", "4c", 0, 0.1347, 0.25], ["Ba", "8f", 0, 0.4352, 0.1023], ["Zn", "4c", 0, 0.8337, 0.25], ["Zn", "8f", 0, 0.1783, 0.0326], ["Ga", "8f", 0, 0.2783, 0.6051]], "relaxed_in": "r²SCAN", "starting_structure": "a calculated one from the Alexandria database"}, "values": {"mean_charges_e": {"Ba": 1.11, "Zn": -0.61, "Ga": -0.75}, "charges_of_unlike_sites_e": {"Zn1": -0.86, "Zn2": -0.49}, "mean_basin_volumes_Å3": {"Ba": 31.5, "Zn": 28.0, "Ga": 27.1}}, "ground_state": {"method": "r²SCAN", "program": "our DFT code", "energy_above_hull_meV_per_atom": 41, "magnetic_order": "none"}, "run_times": {"this_property": ["Our DFT code, r²SCAN single point with Bader charges (16 atoms, 192 k-points, spin-polarised): 86 s on 16 vCPUs (AMD EPYC)."]}}